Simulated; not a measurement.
{"formula": "K2Na3H5", "space_group": "C2/m", "property": "band gap", "method": {"name": "HSE06, without phonons or spin–orbit coupling, but for the values that name the coupling", "program": "dft", "known_error": "In our tests on crystals other than halides to which it gave 4 to 6 eV, HSE06 missed 14 measured band gaps by 0.4 eV on average, nearly always too narrow, and 28 edges of absorption by as much, either way."}, "notes": ["HSE06's band edges were sought on its k-mesh, at points where the ground state's bands lie at or near their edges, and where its own levels pointed to a narrower gap. So a place that symmetry doesn't fix is usually taken from those bands, and is only rough.", "Coordinates of k are in the reciprocal axes of the conventional cell."], "structure": {"cell": {"a": 12.6, "b": 3.673, "c": 9.089, "beta": 124.65}, "sites": [["K", "4i", 0.1756, 0, 0.7667], ["Na", "2a", 0, 0, 0], ["Na", "4i", 0.3883, 0, 0.6263], ["H", "2d", 0, 0.5, 0.5], ["H", "4i", 0.1885, 0, 0.3161], ["H", "4i", 0.4139, 0, 0.0872]], "relaxed_in": "r²SCAN", "starting_structure": "a calculated one from the Alexandria database"}, "values": {"band_gap_eV": 4.27, "gap_type": "indirect", "valence_top_at": "near k = (0, 0.5, 0.5)", "conduction_bottom_at": "zone-boundary point k = (0, 0, 0.5)", "least_direct_gap_eV": 4.46, "least_direct_gap_at": "zone-boundary point k = (0, 0, 0.5)", "band_gap_with_spin_orbit_eV": 4.27}, "ground_state": {"method": "r²SCAN", "program": "dft", "energy_above_hull_meV_per_atom": 19, "band_gap_eV": 3.74, "magnetic_order": "none"}, "notes_on_the_results": {"notes": ["Spin–orbit coupling doesn't change the gap in r²SCAN on this structure, and so is taken not to change HSE06's."]}, "run_times": {"this_property": ["HSE06 single point with band energies (10 atoms, 30 k-points, bands at 6 k-points): 14 s on 16 vCPUs (Intel Xeon).", "r²SCAN+SOC single point with band energies (10 atoms, 60 k-points, with a search for the band edges over many further k-points): 9 s on 16 vCPUs (Intel Xeon).", "Together these used 6.1 vCPU-minutes.", "Of these, the runs added for a study of the band edges with spin–orbit coupling (methods run: r²SCAN+SOC) used 2.4 vCPU-minutes.", "A calculation may also rest on runs that weren't added for it."]}}